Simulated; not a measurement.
{"formula": "Mn6SbO12", "space_group": "R-3", "property": "lattice thermal conductivity", "of": {"temperature_K": 600}, "method": {"name": "the phonons' Boltzmann equation with three-phonon, four-phonon and isotope scattering but none by electrons or spins, and wave-like tunnelling between branches, on forces from r²SCAN+U", "program": "The DFT code, phono3py 4.13 and FourPhonon 1.3, with our own scripts for the force constants", "known_error": "In our test on six metals, against the lattice's part in published calculations that have the electrons' scattering, three came within 15% and three were about 2 to 4 times too high, and four carbides and nitrides that we checked for their high values were 4 to 9 times too high."}, "notes": ["The crystal is taken as perfectly ordered, and any mixing of its elements on one kind of site, as in a solid solution, would usually lower the conductivity, and greatly if their masses differ widely.", "The conductivity is a mean over directions, for the perfect lattice as it is at 0 K, whether or not that survives to this temperature.", "The force constants were fitted to the forces in 22 randomly displaced supercells, without the long-range forces of Born charges, which need a gap.", "The forces are those of the ferromagnetic state that was calculated, at 0 K. Heat that the spins carry is left out, and so is their scattering of phonons. That scattering would lower the lattice's part, above all where the spins are disordered.", "The strongest bonds set the cubic forces' share, which says little of a loosely held atom.", "The carriers' medians are weighted by the heat that each mode carries, and that of the free path needn't be the product of the other two. These medians follow whichever modes still carry the heat, so more scattering can raise them.", "Branches are counted from the lowest at each wavevector.", "The phonons' mesh has 225 wavevectors, and a listed mode's share of the heat is that of all its equivalent wavevectors together. The modes nearest Γ also stand for the longer waves that the mesh misses, so their shares, and those of the lowest frequencies, depend on the mesh.", "Tunnelling between branches is in the conductivity, and is left out of the shares of the heat and of the medians.", "An element's sites are numbered in the order in which the structure lists them.", "The heat capacity and the diffusivity too are the vibrations' alone.", "The supercells' electrons are smeared by 0.2 eV, which weakens any anomaly that comes from the Fermi surface.", "Wavevectors q are in the reciprocal axes of the conventional cell.", "The values leave out spin–orbit coupling.", "The remaining notes are on the crystal's structure and ground state.", "r²SCAN+U can choose the wrong magnetic order, or give one to a crystal that really has none.", "With a U, an order of the d orbitals can distort a crystal far more than it really does."], "caution": "Some of these results are doubtful; see the notes after them.", "values": {"conductivity_W_per_m_K": 2.0, "conductivity_by_axis_W_per_m_K": {"a": 2.1, "b": 2.1, "c": 1.7}, "isotopically_pure_conductivity_W_per_m_K": 2.0, "conductivity_in_100_nm_grains_W_per_m_K": 1.8, "conductivity_by_axis_within_one_100_nm_grain_W_per_m_K": {"a": 2.0, "b": 2.0, "c": 1.6}, "frequency_below_which_heat_is_carried_in_100_nm_grains_cm-1": {"50%": 66, "90%": 231}, "percent_of_heat_by_the_lowest_three_branches_in_100_nm_grains": 71, "lattice_thermal_diffusivity_mm2_per_s": 0.54, "isochoric_heat_capacity_MJ_per_m3_K": 3.66, "heat_carriers": {"median_free_path_nm": 11, "median_speed_km_per_s": 3.2, "median_lifetime_ps": 2.5, "percent_of_heat_capacity_that_carries_half_the_heat": 0.32}, "frequency_below_which_heat_is_carried_cm-1": {"50%": 63, "90%": 214}, "percent_of_heat_by_frequency_cm-1": {"0 to 50": 34, "50 to 100": 42, "100 to 150": 8, "150 to 200": 5, "200 to 250": 4, "250 to 300": 2, "300 to 350": 1, "over 350": 4}, "percent_of_heat_by_branch": {"1": 17, "2": 36, "3": 22, "4": 1, "5": 1, "6": 2, "7 to 114": 21}, "modes_that_carry_the_most_heat": [{"branch": 3, "at": "q = (1/5, 0, 0)", "equivalent_wavevectors": 6, "frequency_cm-1": 63, "speed_km_per_s": 6.9, "lifetime_ps": 3.5, "percent_of_heat": 9.4}, {"branch": 2, "at": "q = (1/5, 0, 0)", "equivalent_wavevectors": 6, "frequency_cm-1": 34, "speed_km_per_s": 3.8, "lifetime_ps": 9.8, "percent_of_heat": 8.2}, {"branch": 2, "at": "q = (0, 1/5, 1/3)", "equivalent_wavevectors": 6, "frequency_cm-1": 42, "speed_km_per_s": 3.9, "lifetime_ps": 8.2, "percent_of_heat": 5.8}, {"branch": 3, "at": "q = (1/5, 0, 1/3)", "equivalent_wavevectors": 6, "frequency_cm-1": 72, "speed_km_per_s": 5.9, "lifetime_ps": 2.5, "percent_of_heat": 4.0}, {"branch": 3, "at": "q = (0, 0, 1/3)", "equivalent_wavevectors": 2, "frequency_cm-1": 37, "speed_km_per_s": 5.8, "lifetime_ps": 7.8, "percent_of_heat": 3.5}, {"branch": 1, "at": "q = (1/5, 0, 0)", "equivalent_wavevectors": 6, "frequency_cm-1": 27, "speed_km_per_s": 3.0, "lifetime_ps": 6.0, "percent_of_heat": 3.1}, {"branch": 3, "at": "q = (0, 1/5, 1/3)", "equivalent_wavevectors": 6, "frequency_cm-1": 67, "speed_km_per_s": 5.6, "lifetime_ps": 1.8, "percent_of_heat": 2.7}, {"branch": 2, "at": "q = (1/5, 0, 1/3)", "equivalent_wavevectors": 6, "frequency_cm-1": 37, "speed_km_per_s": 3.3, "lifetime_ps": 5.4, "percent_of_heat": 2.7}], "heat_capacity_weighted_anharmonic_linewidth_percent_of_frequency": 6.2, "cubic_forces_at_classical_thermal_displacements_percent_of_harmonic": 22, "four_phonon_percent_of_heat_carrying_phonons_scattering": 5, "tunnelling_percent_of_conductivity": 52}, "structure": {"cell": {"a": 8.813, "c": 17.822}, "sites": [["Mn", "18f", 0.0083, 0.7707, 0.4317], ["Mn", "18f", 0.0576, 0.8006, 0.9109], ["Sb", "6c", 0, 0, 0.272], ["O", "18f", 0.0027, 0.1927, 0.6724], ["O", "18f", 0.0119, 0.2325, 0.4551], ["O", "18f", 0.0451, 0.8428, 0.0724], ["O", "18f", 0.05, 0.8439, 0.7924]], "relaxed_in": "r²SCAN+U (U = 1.7 eV on Mn)", "starting_structure": "a calculated one from the Alexandria database"}, "ground_state": {"method": "r²SCAN+U", "program": "dft", "energy_above_hull_meV_per_atom": 64, "magnetic_order": "ferromagnetic", "kind_of_order_is_decided_in_this_method": false}, "notes_on_the_results": {"notes": ["In r²SCAN+U the crystal has no gap, or one of under 0.1 eV. Heat that electrons carry, which is most of a good metal's, is left out, and so is their scattering of phonons. In our test, InAs, InSb and black phosphorus, whose calculated gaps are under 0.1 eV, came within 13% of their measured conductivities. Cu, TiC and θ-TaN came within 15% of the lattice's part in published calculations that have that scattering, but W was 4 times as high. Al was about 2 to 3.5 times as high as published even without it. TiN, HfN, TaC and NbC, which were checked for their high values, were 4 to 9 times as high as published lattice parts.", "The conductivity would be 2% higher without four-phonon scattering, and unchanged in the relaxation-time approximation.", "Our own correction for the longest sound waves, which phono3py's mesh samples poorly, gives 9% of the conductivity.", "The grains' walls are taken to scatter every phonon. The conductivity in grains includes 1.0 W/(m K) of tunnelling, which was calculated again with the walls' scattering added to the modes' widths. The values by axis within one grain include tunnelling.", "Tunnelling isn't calculated again for the mean values without four-phonon scattering and with one isotope of each element, but is held at 1.0 W/(m K).", "By the fitted force constants, the lowest optical mode at Γ is 99 cm⁻¹, with 62% of its kinetic energy on Mn (57% on Mn2) and 31% on O (13% on O3 and 12% on O1); and the lowest mode of the waves that double the cell, at q = (1/2, 0, 1/2), is 55 cm⁻¹, with 48% of its kinetic energy on Mn (28% on Mn1 and 20% on Mn2), 29% on O (12% on O1) and 23% on Sb. A mode can be low because its atoms are heavy, so these shares needn't show which atom is held most loosely.", "At 600 K its phonons are strongly damped. Heat then also shifts their frequencies, which is left out, and can change the value by a third or more.", "A separate calculation of its harmonic spectrum, by frozen waves, found no imaginary mode at its own wavevectors.", "The remaining notes are on the crystal's structure and ground state.", "The crystal's relaxation began in space group R-3 with 19 atoms in the primitive cell, and didn't keep that symmetry.", "The magnetic order is undecided, since the lowest states are too close to rank with confidence.", "The ground state's Fermi level lies about 0.2 eV below a gap of about 0.4 eV, with 2 holes between them for every 38 atoms.", "The crystal comes out as a metal with its U, which suits insulators: a U favours moments, and an order of charges or orbitals that would open a gap can be missed."]}, "run_times": {"this_property": ["Drawing of randomly displaced supercells: 7 s on 4 vCPUs (AMD EPYC).", "r²SCAN+U single point, 14 runs (spin-polarised): from 4.8 min (228 atoms, 6 k-points) to 13 min (304 atoms, 2×2×2 k-mesh) on 16 vCPUs (AMD EPYC), summing to 2.2 h.", "r²SCAN+U single point, 14 runs (spin-polarised): from 8.6 min (380 atoms, 6 k-points) to 33 min (380 atoms, 18 k-points) on 32 vCPUs, summing to 3.1 h.", "phono3py and FourPhonon, phonon Boltzmann transport with three-phonon scattering and randomly sampled four-phonon processes, after a fit of force constants to given forces (38 atoms, 225 three-phonon q-points): 12 min on 16 vCPUs (Intel Xeon).", "Together these used 139 vCPU-hours."]}}